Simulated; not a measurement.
{"material": "amorphous La₇₂Al₂₈ oxide", "family": "amorphous high-κ oxides", "design": {"base": "La", "second": "Al", "second_percent": 28, "third": null, "third_percent": 0, "fourth": null, "fourth_percent": 0, "nitrogen": 0}, "nominal_atomic_percent": {"Al": 11.2, "La": 28.8, "O": 60.0}, "method": "One cell of this glass, which learned potentials quenched from the melt and DFT then relaxed. One cell's values scatter about the glass's. Springs kept the hot anions from pairing. So fast a quench leaves more disorder than a real glass has, and the composition may really crystallise or unmix. VASP then calculated the cells in r²SCAN+rVV10 at one k-point, without spin. A cell counts as relaxed if no force is over 0.15 eV/Å. A learned potential proposes how the ions follow a strain or a field, and directions in which it slides are pinned. That can leave one cell's modulus a fifth too high. The moduli are Voigt's averages, an upper bound. Neighbours are counted within 1.32 times the cation's usual distance to its three nearest anions, and their means are over the cations. The mean bond length averages each kind of bond's median. The formation energy is from the elements' crystals and molecules, whose runs had their own cutoff and k-meshes, with no correction. The electrons' responses are plain r²SCAN's. The spectrum is of independent electrons on a finer mesh, with the empty bands raised by HSE06's shift. Tauc's line is fitted where α is 30,000 to 200,000 per cm, and no gap is given where it ends well below the cells' lowest transitions. The index is at 633 nm, from ε∞ in a finite field, with that spectrum's dispersion.", "check_against_measurements": {"summary": "Against measurements on dense films and bulk glasses of oxides and oxynitrides, this method's mean error, and its root-mean-square error in a change, were: density 1% low and 5% (45 cases); Young's modulus 18% low and 21% (29 cases); index 1% high and 3% (34 cases); dielectric constant κ 3% low and 37% (76 cases); Tauc gap 13% low and 23% (31 cases, and 1 with no value). Over amorphous materials of all sorts, they were 1% high and 2% for 50 bond lengths, and 1% high and 13% for 53 coordination numbers. No formation energy or thermal conductivity was compared.", "properties": {"density": {"bar": "met", "least_change_taken_as_resolved": "12%"}, "Young's modulus": {"bar": "missed, with an error in a change of 21% (23% among films), against a bar of 11% and 64% for predicting no change", "least_change_taken_as_resolved": "26%"}, "refractive index": {"bar": "missed, with an error in a change of 4.1% among films, against a bar of 3.5% and 19% for predicting no change", "least_change_taken_as_resolved": "7%"}, "dielectric constant κ": {"bar": "missed, with an error in a change of 37% (45% among films), against a bar of 15% and 90% for predicting no change", "least_change_taken_as_resolved": "57%"}, "Tauc gap": {"bar": "missed, with an error in a change of 23%, against a bar of 9% and 39% for predicting no change", "least_change_taken_as_resolved": "26%"}, "mean bond length": {"bar": "missed, with an error in a change of 2.7% among films, against a bar of 2% and 22% for predicting no change", "least_change_taken_as_resolved": "4%"}, "mean coordination number": {"bar": "missed, with an error in a change of 13% (15% among films), against a bar of 10% and 69% for predicting no change", "least_change_taken_as_resolved": "17%"}}}, "known_limit": "In the comparison with measurements, five of nine films with much La or Zr had a calculated κ of 1.6 to 1.8 times the measured one, though two of LaLuO₃ had a third too little. So a rise in κ that comes from adding either may not be real.", "atoms_in_the_cell": {"Al": 11, "La": 29, "O": 60}, "density_g_per_cm3": 5.609, "mean_coordination": 5.925, "mean_bond_length_angstrom": 2.349, "formation_energy_ev_per_atom": -3.576, "failures": ["It gave no elastic constants. They came out unstable, which this method's noise can cause."], "structure_from_the_learned_potential": {"cubic_cell_side_angstrom": 11.634, "positions_angstrom": {"Al": [[2.621, 7.221, 0.562], [9.863, 6.092, 8.144], [8.622, 9.259, 3.673], [2.79, 5.483, 8.427], [7.752, 6.932, 1.985], [5.754, 7.601, 11.489], [1.783, 8.129, 3.601], [11.188, 10.576, 3.483], [10.433, 10.759, 10.188], [1.6, 3.107, 7.663], [1.953, 5.298, 5.432]], "La": [[7.473, 0.22, 5.351], [7.564, 9.788, 8.758], [2.359, 11.585, 3.107], [7.374, 1.839, 10.655], [10.566, 1.399, 0.901], [4.9, 1.796, 8.509], [1.847, 11.63, 7.235], [5.524, 1.583, 1.837], [1.797, 4.049, 2.554], [8.022, 10.466, 0.769], [4.496, 10.507, 10.847], [3.659, 8.795, 6.368], [4.923, 9.214, 2.914], [7.184, 7.645, 5.742], [2.104, 1.357, 10.941], [0.385, 4.735, 10.946], [5.304, 5.384, 3.746], [0.655, 7.992, 9.136], [4.176, 2.24, 5.054], [10.65, 9.41, 6.461], [10.647, 6.049, 4.47], [10.841, 7.763, 1.095], [4.62, 4.344, 11.476], [10.347, 2.147, 8.646], [8.298, 5.088, 10.488], [7.83, 3.655, 6.508], [8.351, 3.809, 2.548], [11.074, 2.235, 4.816], [5.713, 6.092, 8.235]], "O": [[6.698, 8.948, 10.865], [4.771, 2.018, 10.999], [11.634, 0.415, 10.151], [3.551, 6.884, 7.754], [3.164, 0.127, 9.296], [8.895, 0.033, 10.163], [3.041, 2.237, 7.189], [8.807, 6.046, 0.929], [5.096, 7.642, 4.621], [2.544, 5.442, 0.474], [9.126, 1.59, 6.304], [8.601, 8.485, 2.098], [3.729, 11.187, 6.301], [10.357, 2.716, 2.653], [9.38, 4.147, 4.808], [6.117, 1.781, 6.459], [0.61, 4.389, 4.73], [0.13, 11.128, 5.066], [6.171, 11.562, 9.446], [9.805, 4.321, 7.995], [7.672, 6.082, 3.494], [1.877, 4.748, 7.104], [6.979, 9.648, 4.098], [8.037, 1.163, 1.245], [6.071, 7.281, 1.575], [11.53, 5.897, 2.286], [9.375, 8.182, 4.811], [4.697, 0.452, 3.612], [1.562, 5.967, 9.5], [5.8, 10.793, 1.179], [0.185, 8.904, 3.187], [5.915, 8.503, 7.516], [1.595, 6.956, 4.918], [2.789, 7.606, 2.265], [8.327, 10.152, 6.617], [10.864, 7.099, 7.12], [10.264, 9.896, 0.067], [6.902, 3.722, 0.487], [0.923, 2.851, 0.687], [10.391, 6.357, 9.874], [0.36, 2.069, 6.997], [4.059, 4.436, 9.045], [9.433, 10.769, 3.481], [9.725, 3.096, 10.798], [1.077, 3.093, 9.351], [1.138, 7.872, 11.491], [0.171, 0.028, 2.278], [4.044, 8.046, 11.44], [2.846, 9.445, 4.133], [6.227, 5.353, 6.005], [3.101, 11.578, 0.845], [2.002, 2.005, 3.979], [10.362, 9.67, 8.815], [4.125, 3.552, 2.066], [3.357, 4.614, 4.66], [7.02, 3.431, 8.96], [6.077, 6.14, 10.601], [1.434, 9.341, 7.398], [8.135, 6.533, 8.053], [6.471, 3.053, 3.732]]}}, "structure_relaxed_by_dft": {"cubic_cell_side_angstrom": 11.609, "positions_angstrom": {"Al": [[2.622, 7.208, 0.562], [9.83, 6.099, 8.122], [8.627, 9.246, 3.64], [2.757, 5.476, 8.434], [7.748, 6.916, 1.983], [5.751, 7.577, 11.462], [1.781, 8.111, 3.582], [11.179, 10.552, 3.451], [10.406, 10.742, 10.144], [1.574, 3.104, 7.653], [1.946, 5.308, 5.442]], "La": [[7.42, 0.2, 5.334], [7.553, 9.734, 8.74], [2.367, 11.563, 3.104], [7.333, 1.819, 10.647], [10.53, 1.374, 0.891], [4.87, 1.734, 8.486], [1.825, 11.599, 7.243], [5.515, 1.588, 1.848], [1.806, 4.091, 2.544], [8.008, 10.436, 0.778], [4.495, 10.475, 10.837], [3.654, 8.763, 6.343], [4.915, 9.175, 2.887], [7.199, 7.649, 5.733], [2.083, 1.347, 10.935], [0.351, 4.727, 10.946], [5.309, 5.386, 3.746], [0.639, 7.973, 9.111], [4.152, 2.266, 5.044], [10.645, 9.389, 6.421], [10.631, 6.051, 4.444], [10.813, 7.742, 1.048], [4.611, 4.337, 11.434], [10.291, 2.145, 8.648], [8.28, 5.071, 10.449], [7.796, 3.629, 6.453], [8.354, 3.809, 2.519], [11.056, 2.229, 4.804], [5.675, 6.083, 8.201]], "O": [[6.704, 8.917, 10.855], [4.754, 1.999, 10.983], [11.598, 0.429, 10.101], [3.501, 6.887, 7.762], [3.136, 0.09, 9.301], [8.88, 0.047, 10.131], [3.017, 2.234, 7.185], [8.793, 6.012, 0.926], [5.1, 7.634, 4.611], [2.552, 5.431, 0.468], [9.087, 1.569, 6.261], [8.6, 8.459, 2.073], [3.715, 11.146, 6.331], [10.335, 2.699, 2.641], [9.379, 4.155, 4.804], [6.093, 1.762, 6.453], [0.617, 4.395, 4.723], [0.136, 11.095, 5.045], [6.155, 11.502, 9.426], [9.751, 4.325, 8.016], [7.682, 6.086, 3.504], [1.857, 4.744, 7.104], [6.974, 9.622, 4.035], [8.029, 1.165, 1.258], [6.063, 7.238, 1.57], [11.549, 5.894, 2.248], [9.38, 8.171, 4.775], [4.705, 0.461, 3.635], [1.538, 5.959, 9.511], [5.802, 10.779, 1.18], [0.191, 8.876, 3.157], [5.883, 8.475, 7.499], [1.594, 6.962, 4.918], [2.807, 7.553, 2.273], [8.281, 10.074, 6.576], [10.844, 7.071, 7.08], [10.248, 9.889, 0.056], [6.874, 3.712, 0.505], [0.932, 2.853, 0.696], [10.347, 6.377, 9.857], [0.334, 2.054, 7.004], [4.028, 4.424, 9.04], [9.429, 10.758, 3.43], [9.698, 3.099, 10.802], [1.068, 3.093, 9.345], [1.152, 7.878, 11.466], [0.198, 0.035, 2.261], [4.047, 8.038, 11.431], [2.847, 9.428, 4.103], [6.203, 5.339, 6.003], [3.114, 11.555, 0.861], [2.0, 1.996, 4.005], [10.341, 9.656, 8.772], [4.12, 3.542, 2.072], [3.352, 4.637, 4.658], [7.023, 3.402, 8.954], [6.065, 6.122, 10.561], [1.42, 9.313, 7.368], [8.111, 6.57, 8.015], [6.486, 3.066, 3.756]]}}, "run_times": ["melt and quench on the learned potential PET-MAD-S 1.6, 3 runs (100 atoms): 7,388 to 7,962 s each on 4 vCPUs (AMD EPYC).", "r²SCAN+rVV10 relaxation in VASP, 6 runs (100 atoms): 562 to 898 s each on 16 vCPUs (AMD EPYC, Intel Xeon).", "r²SCAN response to a field in VASP, 4 runs (100 atoms): 1,899 to 4,425 s each on 16 vCPUs (AMD EPYC, Intel Xeon).", "a step, with no result: 5,065 s on 16 vCPUs (AMD EPYC).", "r²SCAN+rVV10 force constants in VASP, 4 runs (100 atoms): 1,024 to 1,398 s each on 16 vCPUs (AMD EPYC, Intel Xeon).", "r²SCAN+rVV10 elastic constants in VASP, 5 runs (100 atoms): 1,385 to 4,356 s each on 16 vCPUs (AMD EPYC).", "HSE06 levels in VASP, 4 runs (100 atoms): 347 to 497 s each on 16 vCPUs (AMD EPYC, Intel Xeon).", "r²SCAN optical spectrum in VASP, 4 runs (100 atoms): 910 to 1,988 s each on 16 vCPUs (AMD EPYC, Intel Xeon).", "melt and quench on the learned potential PET-MAD-S 1.6 (with VASP's single points, to correct its pressure), 3 runs (100 atoms): 7,757 to 8,150 s each on 4 vCPUs (AMD EPYC).", "r²SCAN+rVV10 elastic constants in VASP, with no result: 2,578 s on 16 vCPUs (AMD EPYC)."]}